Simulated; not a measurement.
{"formula": "Ni(VO)2(PO4)2", "space_group": "P2_1/c", "property": "electric field gradients and quadrupole couplings", "method": {"name": "r²SCAN+U (U = 2.4 eV on Ni and 1 eV on V)", "program": "our DFT code", "known_error": "In our tests on 74 crystals, none a known magnet or with a U, 83 quadrupole couplings lay typically 10% from the measured ones, but small ones can be far off, and in four salts with nearly degenerate d orbitals Fe's Mössbauer splittings were mostly 1.6 to 3 times too large."}, "notes": ["The gradients are for atoms at rest. Vzz is the tensor's principal value of largest size. A coupling is the size of eQVzz/h, for the isotope's tabulated quadrupole moment Q (Stone, IAEA, INDC(NDS)-0833, 2021). A site's number counts its element's sites in the structure's order.", "The gradient at Ni is less sure than the known error says. In our repeats of gradients over 0.3 × 10²¹ V/m² that passed our other checks, our DFT code's and VASP's sizes differed by over a quarter at 17 of 48 sites of Ni and 12 of 44 of Ir, against 4% of all others.", "The gradients are those of the magnetic state, whose order, uneven filling of the orbitals or slight distortion can give a site a gradient or an asymmetry that the structure's symmetry forbids. Where it makes a site's atoms differ, the largest is given. An NQR line leaves out the hyperfine field of that order, which would split it.", "The remaining notes are on the crystal's structure and ground state.", "In our tests on oxides, the gap in r²SCAN with a U missed measured ones by 0.5 eV on average, and was about as often too wide as too narrow.", "r²SCAN+U can choose the wrong magnetic order, or give one to a crystal that really has none."], "caution": "Some of these results are doubtful; see the notes after them.", "structure": {"cell": {"a": 7.278, "b": 7.261, "c": 7.362, "beta": 120.01}, "sites": [["Ni", "2a", 0, 0, 0], ["V", "4e", 0.2596, 0.2226, 0.4589], ["P", "4e", 0.252, 0.6244, 0.2502], ["O", "4e", 0.0552, 0.7478, 0.6469], ["O", "4e", 0.2247, 0.0018, 0.9056], ["O", "4e", 0.231, 0.1576, 0.2307], ["O", "4e", 0.2651, 0.5081, 0.0861], ["O", "4e", 0.4429, 0.7493, 0.8626]], "relaxed_in": "r²SCAN+U (U = 2.4 eV on Ni and 1 eV on V)", "starting_structure": "a calculated one from the Materials Project"}, "values": {"sites": {"Ni": {"Vzz_1e21_V_per_m2": -1.78, "asymmetry": 0.27, "isotope": "61Ni", "quadrupole_coupling_size_MHz": 6.97, "highest_NQR_line_MHz": 3.53}, "V": {"Vzz_1e21_V_per_m2": 7.57, "asymmetry": 0.16, "Vzz_axis": "towards a neighbouring O", "isotope": "51V", "quadrupole_coupling_size_MHz": 9.52, "highest_NQR_line_MHz": 2.03}, "P": {"Vzz_1e21_V_per_m2": -1.47, "asymmetry": 0.96}, "O1": {"Vzz_1e21_V_per_m2": 9.79, "asymmetry": 0.71, "isotope": "17O", "quadrupole_coupling_size_MHz": 6.06, "highest_NQR_line_MHz": 1.68}, "O2": {"Vzz_1e21_V_per_m2": 9.75, "asymmetry": 0.7, "isotope": "17O", "quadrupole_coupling_size_MHz": 6.04, "highest_NQR_line_MHz": 1.68}, "O3": {"Vzz_1e21_V_per_m2": -1.99, "asymmetry": 0.72, "isotope": "17O", "quadrupole_coupling_size_MHz": 1.23, "highest_NQR_line_MHz": 0.341}, "O4": {"Vzz_1e21_V_per_m2": 10.4, "asymmetry": 0.32, "isotope": "17O", "quadrupole_coupling_size_MHz": 6.42, "highest_NQR_line_MHz": 1.89}, "O5": {"Vzz_1e21_V_per_m2": 10.2, "asymmetry": 0.06, "isotope": "17O", "quadrupole_coupling_size_MHz": 6.34, "highest_NQR_line_MHz": 1.9}}}, "ground_state": {"method": "r²SCAN+U", "program": "our DFT code", "energy_above_hull_meV_per_atom": 0, "magnetic_order": "antiferromagnetic"}, "notes_on_the_results": {"notes": ["By Löwdin's projections, V's d orbitals hold 3.14 electrons, and dxy + dx²−y² − (dxz + dyz)/2 − dz² is +0.40, with z along the axis of Vzz. These counts move charge from anions to cations, so they compare only between sites with like neighbours, and to about 0.03 electron. A positive imbalance makes Vzz more positive, but uneven p orbitals, which aren't counted, often outweigh it.", "Where the asymmetry is near 1, Vzz's sign and axis say little.", "The remaining notes are on the crystal's structure and ground state.", "The electrons with a U may settle in several states, and this is the lowest that a search found in this cell."]}, "run_times": {"this_property": ["Our DFT code, r²SCAN+U single point with electric field gradients (60 atoms, 60 k-points, spin-polarised): 51 s on 16 vCPUs (AMD EPYC).", "Our DFT code, r²SCAN+U single point (60 atoms, 60 k-points, spin-polarised): 79 s on 16 vCPUs (AMD EPYC).", "Together these used 35 vCPU-minutes."]}}